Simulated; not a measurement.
{"formula": "ZrRu2IrB", "space_group": "P4/mmm", "property": "orbital make-up of the electronic states", "method": {"name": "r²SCAN, with Löwdin's projections of the states", "program": "our DFT code", "known_error": "In our tests on 61 crystals, our DFT code and VASP agreed within 0.05 eV on a centre and 1 point on a share nine times in ten, but another choice of orbitals often changes a share by 10 to 60% of itself, and typically moves a centre by 0.1 eV, or by 0.3 for an early metal's d and 0.7 for a metal's p."}, "notes": ["Our DFT code projects the states on free atoms' orbitals, made orthogonal by Löwdin's method, and our own script averages over energy, so counts and shares are approximate.", "A shell's centre is the mean energy of the middle 80% of its filled states, over all its element's atoms, and its marks are the means around their 10% and 90% points. Its count includes its share of the bonds, so a formally empty shell has one too.", "Energies are from the Fermi level, and states are counted down to −12 eV, or −17 for Zr 4d and B 2p. A shell may have gaps between its marks, so its centre is a mean and needn't be a level. Weight in a distant band can pull a mark far out, and the centre too.", "Densities of states are of both spins, and are converged to about 5%, except beside narrow peaks and in dips. Those at the Fermi level are averaged over about 0.1 eV, so beside a steep edge they take in its tail.", "The rest of the states lies in shells that aren't named, such as most elements' outer s, or in no orbital, as between the atoms. Most metals' empty p shells aren't projected on, so their neighbours' counts and shares take in part of that weight.", "These states are calculated without spin–orbit coupling, which would split Ir 5d."], "values": {"filled_shells": {"Zr 4d": {"electrons_per_atom": 2.7, "centre_eV": -2.91, "lower_mark_eV": -5.2, "upper_mark_eV": -1.1}, "Ru 4d": {"electrons_per_atom": 7.3, "centre_eV": -2.77, "lower_mark_eV": -5.7, "upper_mark_eV": -0.9}, "Ir 5d": {"electrons_per_atom": 7.8, "centre_eV": -3.66, "lower_mark_eV": -6.1, "upper_mark_eV": -1.3}, "B 2p": {"electrons_per_atom": 2.5, "centre_eV": -5.06, "lower_mark_eV": -7.4, "upper_mark_eV": -1.9}}, "states_at_the_fermi_level_per_eV_per_atom": 0.27, "mean_states_per_eV_per_atom_in_ranges_from_the_fermi_level": {"−1.5 to 0 eV": 0.83, "−0.3 to 0 eV": 0.28, "0 to 0.3 eV": 0.3, "0 to 1.5 eV": 0.28}, "shares_at_the_fermi_level_percent": {"Ru 4d": 70, "Ir 5d": 20, "Zr 4d": 3, "B 2p": 1, "the rest": 6}, "states_at_the_fermi_level_per_eV_per_atom_of_its_element": {"Zr 4d": 0.039, "Ru 4d": 0.48, "Ir 5d": 0.27, "B 2p": 0.01}}, "structure": {"cell": {"a": 4.125, "c": 4.08}, "sites": [["Zr", "1a", 0, 0, 0], ["Ru", "2e", 0, 0.5, 0.5], ["Ir", "1c", 0.5, 0.5, 0], ["B", "1d", 0.5, 0.5, 0.5]], "relaxed_in": "r²SCAN", "starting_structure": "a calculated one from the Alexandria database"}, "ground_state": {"method": "r²SCAN", "program": "our DFT code", "energy_above_hull_meV_per_atom": 0, "magnetic_order": "none"}, "notes_on_the_results": {"notes": ["Within 1.5 eV of the Fermi level the density of states, per eV and atom and averaged over about 0.1 eV, is highest (1.93) at −1.25 eV. It stays above half of that from −1.78 to −0.93 eV, which reaches beyond those 1.5 eV. Within 1.5 eV of the Fermi level it is lowest (0.031) at +1.20 eV."]}, "run_times": {"this_property": ["Our DFT code, r²SCAN single point with density of states (5 atoms, 9×9×9 k-mesh, 16×16×16 k-mesh for the density of states): 24 s on 4 vCPUs (AMD EPYC)."]}}